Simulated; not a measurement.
{"formula": "FeAm2SbO7", "space_group": "Imma", "property": "relaxed structure and formation energy", "method": {"name": "r²SCAN+U (U = 2.5 eV on Fe)", "program": "dft", "known_error": "On oxides and halides with a U in our tests, it missed measured formation enthalpies by 0.03 eV per atom and volumes by 1% on average."}, "notes": ["DFT took every step of the relaxation. No distortion of lower symmetry was looked for, except any that an order of spins or orbitals brings, so the crystal may be unstable against one.", "The values with spin–orbit coupling rest on a further run, with no atom moved and the spins started along c. All the others leave it out. With Pa to Cm we haven't tested the coupling's effect on the formation energy against measurement, and it can differ much between functionals and between programs.", "The hull is built from a list of measured and predicted phases of these elements, in the same method. Most of those were relaxed by a learned potential and then loosely by DFT, which in a few left the potential's cell as it was.", "The energies of the metals with a U, and of O₂, F₂ and Cl₂, each have a shift that is fitted to measured formation enthalpies.", "The density takes Am's mass number as 243.", "A label such as Am1 counts that element's sites, in the structure's order.", "Our list of phases has no other structure of this formula, so none was compared.", "Nearly all the compounds of Am from which the hull is built are copies of like elements' compounds, so a missing competing phase is likelier than usual.", "A partly filled 5f shell has several states in r²SCAN, and a calculation can end in one that is up to 0.1 eV per atom above the lowest, with another gap and another ranking of the magnetic orders. In our tests against measurement, r²SCAN bound trivalent americium too weakly, by about 0.8 eV for each Am atom, and tetravalent by 0.4. So it can make americium divalent where it really isn't.", "The moments on americium are the spins alone, without the orbital moment. In trivalent americium, the usual kind, the orbital moment cancels the spin, so americium may really have no moment.", "Americium has no stable isotope, so this crystal is radioactive.", "Its two gaps alone don't show whether spin–orbit coupling has inverted the bands.", "r²SCAN+U can choose the wrong magnetic order, or give one to a crystal that really has none."], "caution": "Some of these results are doubtful; see the notes after them.", "values": {"formation_energy_eV_per_atom": -2.523, "energy_above_hull_meV_per_atom": 0, "band_gap_eV": 0.28, "gap_is_direct": false, "least_direct_gap_eV": 0.32, "density_g_per_cm3": 9.12, "volume_Å3_per_atom": 12.85, "magnetic_order": "ferrimagnetic", "kind_of_order_is_decided_in_this_method": true, "net_moment_μB_per_formula_unit": 12.0, "formation_energy_with_spin_orbit_eV_per_atom": -2.54, "band_gap_with_spin_orbit_eV": 0.22, "dimensions_of_bonding": 3, "is_polar": false, "nearest_neighbours_Å": {"Sb–O": 1.98, "Fe–O": 2.03, "Am–O": 2.23}, "neighbours": {"Fe": "6 O (2 at 2.03 and 4 at 2.06 Å) [FeO₆ octahedron, angles 82 to 98°]", "Am1": "8 O (2 at 2.28, 2 at 2.53 and 4 at 2.57 Å)", "Am2": "8 O (2 at 2.23, 4 at 2.55 and 2 at 2.58 Å, the nearest two 180° apart)", "Sb": "6 O (4 at 1.98 and 2 at 2.01 Å) [SbO₆ octahedron, angles 83 to 97°]", "O1": "2 Fe at 2.03 Å (128° apart) and 2 Am at 2.53 Å", "O2": "2 Sb at 2.01 Å (135° apart) and 2 Am at 2.58 Å", "O3": "4 Am (2 at 2.23 and 2 at 2.28 Å)", "O4": "1 Sb at 1.98 Å, 1 Fe at 2.06 Å (Sb–O–Fe 131°) and 2 Am at 2.55 and 2.57 Å"}, "shortest_distances_of_other_pairs_Å": {"Fe–Fe": 3.66, "Am–Am": 3.66, "Am–Sb": 3.66, "Fe–Am": 3.68, "Fe–Sb": 3.68, "Sb–Sb": 3.72}, "lowest_mixture_of_other_formulas": [{"formula": "AmSbO4", "space_group": "P2_1/c", "share_of_atoms": 0.436, "formation_energy_eV_per_atom": -2.45, "structure_is_by_analogy": true}, {"formula": "Fe5Am3O12", "space_group": "Ia-3d", "share_of_atoms": 0.364, "formation_energy_eV_per_atom": -2.369, "structure_is_by_analogy": true}, {"formula": "Am3SbO7", "space_group": "Cmcm", "share_of_atoms": 0.2, "formation_energy_eV_per_atom": -2.902, "structure_is_by_analogy": true}], "energy_above_that_mixture_meV_per_atom": -13}, "structure": {"cell": {"a": 7.316, "b": 7.433, "c": 10.395}, "sites": [["Fe", "4c", 0.25, 0.25, 0.25], ["Am", "4a", 0, 0, 0], ["Am", "4d", 0.25, 0.25, 0.75], ["Sb", "4b", 0, 0, 0.5], ["O", "4e", 0, 0.25, 0.1648], ["O", "4e", 0, 0.25, 0.5746], ["O", "4e", 0, 0.25, 0.8735], ["O", "16j", 0.1998, 0.0401, 0.3753]], "relaxed_in": "r²SCAN+U (U = 2.5 eV on Fe)", "before_relaxation": {"source": "a guess, made by putting other elements into another crystal's structure, with its cell estimated from like compounds, by learned potentials and a fit to DFT's volumes", "space_group": "Imma", "cell": {"a": 7.263, "b": 7.388, "c": 10.365}, "sites": [["Fe", "4c", 0.25, 0.25, 0.25], ["Am", "4a", 0, 0, 0], ["Am", "4d", 0.25, 0.25, 0.75], ["Sb", "4b", 0, 0, 0.5], ["O", "4e", 0, 0.25, 0.1773], ["O", "4e", 0, 0.25, 0.5773], ["O", "4e", 0, 0.25, 0.8751], ["O", "16j", 0.2018, 0.0444, 0.3754]]}}, "notes_on_the_results": {"notes": ["Through its 6 O, Fe shares edges with 6 Am, and corners with 2 Fe (Fe–O–Fe 128°) and 4 Sb. Through its 8 O, Am1 shares edges with 4 Fe, 6 Am and 2 Sb. Through its 8 O, Am2 shares edges with 2 Fe, 6 Am and 4 Sb. Through its 6 O, Sb shares edges with 6 Am, and corners with 4 Fe and 2 Sb (Sb–O–Sb 135°).", "The formation energy is relative to Fe's fitted energy, distorted double hcp Am (antiferromagnetic in r²SCAN, unlike the real metal), rhombohedral Sb and O₂'s fitted energy.", "The relaxed crystal is itself among the listed phases, one built by analogy with a form of Eu₂FeSbO₇.", "Occupations of the d shells' natural orbitals, out of 1 for each spin, with U = 2.5 eV on Fe: Fe, majority 1.00 × 3, 0.99 × 2 and minority 0.28, 0.22, 0.09 × 2, 0.06.", "The electrons with a U may settle in several states, and this is the lowest that a search found in this cell.", "The band gap is indirect, from Γ to the zone-boundary point k = (0.5, 0, 0.5). Both edges of the gap belong to the majority spin. The least direct gap within one spin lies at the zone-boundary point k = (0.5, 0, 0.5). r²SCAN puts the filled 5f levels of americium too high and the empty ones too low, so the real gap may be much wider than r²SCAN's, as it was by 1.5 to 2 eV in our tests of three dioxides. Here k is in the reciprocal axes of the conventional cell."]}, "run_times": {"relaxation_and_ground_state": ["r²SCAN+U single point, 6 runs (22 atoms, spin-polarised): from 36 s (24 k-points, light settings) to 9.9 min (45 k-points) on 4 vCPUs (Intel Xeon), summing to 17 min.", "r²SCAN+U single point, 31 runs (spin-polarised): from 26 s (22 atoms, 72 k-points, light settings) to 1.8 min (44 atoms, 36 k-points, light settings) on 16 vCPUs (Intel Xeon), summing to 32 min.", "r²SCAN+U search for the lowest filling of the orbitals, 2 runs (22 atoms, 2×2×2 k-mesh, spin-polarised, light settings): 55 s to 2.8 min each on 4 vCPUs (Intel Xeon).", "r²SCAN+U relaxation, 2 runs (22 atoms, 72 k-points, spin-polarised): 2.2 min (7 steps) and 2.6 min (5 steps) on 16 vCPUs (Intel Xeon).", "r²SCAN+U single point with band energies, 3 runs (22 atoms, spin-polarised): from 64 s (48 k-points, bands at 15 k-points) to 2.5 min (5×5×5 k-mesh, bands at 135 k-points) on 16 vCPUs (Intel Xeon), summing to 5.8 min.", "r²SCAN+U+SOC single point with band energies, 2 runs (22 atoms, 48 k-points): 8.4 min (bands at 15 k-points) and 21 min (with a search for the band edges over many further k-points) on 16 vCPUs (Intel Xeon).", "Together these used 21 vCPU-hours."]}}